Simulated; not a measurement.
{"formula": "C17H9Cl2NO3Pb", "space_group": "P-1", "property": "band gap under pressure", "method": {"name": "r²SCAN+rVV10, from cells of slightly less and more volume with the shape and atoms relaxed, at 0 K", "program": "dft", "known_error": "In our tests of r²SCAN on nine mostly stiff crystals without moments, the gap's dE/d ln V was on average 1.0 eV from the measured one and its dE/dP 7 meV per GPa, though a soft crystal's error per GPa can be many times that."}, "notes": ["Its molecules, chains or layers are only weakly bound to one another, so the modulus, and any slope per GPa, is rough.", "The slopes leave out spin–orbit coupling, which can change them."], "caution": "The crystal's structure or ground state is in some doubt; see the notes after the results.", "values": {"gap_slope_with_pressure_meV_per_GPa": -212, "gap_slope_with_log_volume_eV": 2.54, "least_direct_gap_slope_with_log_volume_eV": 2.47, "hydrostatic_bulk_modulus_GPa": 12.0}, "structure": {"cell": {"a": 7.074, "b": 10.049, "c": 11.216, "alpha": 102.84, "beta": 102.18, "gamma": 99.56}, "sites": [["N", "2i", 0.2392, 0.3054, 0.1707], ["H", "2i", 0.036, 0.9217, 0.6254], ["H", "2i", 0.1442, 0.7814, 0.2194], ["H", "2i", 0.1736, 0.5789, 0.0543], ["H", "2i", 0.203, 0.3301, -0.009], ["H", "2i", 0.2575, 0.6203, 0.7247], ["H", "2i", 0.3249, 0.4749, 0.8657], ["H", "2i", 0.302, 0.9764, 0.6584], ["H", "2i", 0.3562, 0.1459, 0.5562], ["H", "2i", 0.3699, 0.2336, 0.7869], ["Pb", "2i", 0.3143, 0.0647, 0.1029], ["C", "2i", 0.1684, 0.7193, 0.2864], ["C", "2i", 0.1732, 0.7682, 0.4102], ["C", "2i", 0.1691, 0.8992, 0.5988], ["C", "2i", 0.188, 0.5181, 0.123], ["C", "2i", 0.1909, 0.5797, 0.2482], ["C", "2i", 0.2088, 0.3816, 0.088], ["C", "2i", 0.1998, 0.6875, 0.4985], ["C", "2i", 0.2208, 0.4981, 0.3371], ["C", "2i", 0.2282, 0.5526, 0.4677], ["C", "2i", 0.2482, 0.362, 0.2922], ["C", "2i", 0.2646, 0.4681, 0.556], ["C", "2i", 0.2762, 0.5165, 0.6854], ["C", "2i", 0.2957, 0.3322, 0.5118], ["C", "2i", 0.2973, 0.2769, 0.3806], ["C", "2i", 0.3137, 0.4323, 0.7661], ["C", "2i", 0.3321, 0.2485, 0.5951], ["C", "2i", 0.3399, 0.2971, 0.7216], ["O", "2i", 0.1518, 0.8954, 0.4688], ["O", "2i", 0.191, 0.7631, 0.6115], ["O", "2i", 0.3422, 0.1629, 0.3445], ["Cl", "2i", 0.0777, 0.0515, 0.8713], ["Cl", "2i", 0.3844, 0.7798, 0.9749]], "relaxed_in": "r²SCAN+rVV10", "starting_structure": "a measured one from the Crystallography Open Database"}, "ground_state": {"method": "r²SCAN+rVV10", "program": "dft", "energy_above_hull_meV_per_atom": 242, "band_gap_eV": 1.74, "band_gap_with_spin_orbit_eV": 1.74, "magnetic_order": "none"}, "notes_on_the_results": {"notes": ["With 2% less and more volume (steps of 0.02 in ln V), and the shape and atoms relaxed, the pressure changes by +0.26 and −0.22 GPa, which is a bulk modulus of 12.0 GPa. Each 1% of volume changes a by 0.60%, b by 0.18% and c by 0.20%, and the angles too.", "The r²SCAN+rVV10 gap changes by −51 meV when squeezed and by +50 meV when stretched, so dE/d ln V is 2.54 eV and dE/dP is −212.1 meV per GPa.", "The least direct gap changes by −50 meV when squeezed and by +49 meV when stretched, so its dE/d ln V is 2.47 eV and its dE/dP is −205.7 meV per GPa.", "The remaining notes are on the crystal's structure and ground state.", "Its volume ends 5% smaller than in the measured structure from which it began. The calculation leaves out thermal and zero-point expansion.", "Spin–orbit coupling narrows the gap in r²SCAN+rVV10 little, if at all. In our tests on such compounds of Pb, Bi or Po, that gap was typically 20 to 30% narrower than HSE06's, which may itself be too wide."]}, "run_times": {"this_property": ["r²SCAN+rVV10 relaxation in a fixed cell, 11 runs (66 atoms, 60 k-points): from 29 s (1 step) to 3.2 min (12 steps) on 16 vCPUs, summing to 21 min.", "r²SCAN+rVV10 single point with band energies, 3 runs (66 atoms): from 19 s (18 k-points, bands at 50 k-points) to 42 s (18 k-points, bands at 65 k-points) on 16 vCPUs (AMD EPYC), summing to 1.7 min.", "Together these used 6.1 vCPU-hours."]}}